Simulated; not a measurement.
{"formula": "CsI", "space_group": "Fm-3m", "property": "band gap", "method": {"name": "HSE06, without phonons or spin–orbit coupling, but for the values that name the coupling", "program": "dft", "known_error": "In our tests on ten ionic halides to which it gave 4 to 6 eV, HSE06 was 1.1 to 2.6 eV narrower than the measured band gap."}, "notes": ["The change that spin–orbit coupling makes to the gap is from HSE06 made self-consistent with it.", "The remaining notes are on the crystal's structure and ground state.", "A real form can lie above another if it is made at high pressure or temperature. DFT can also misrank two forms, as r²SCAN puts rutile above anatase, and hcp Co above bcc."], "values": {"band_gap_eV": 4.99, "gap_type": "direct", "valence_top_at": "Γ", "conduction_bottom_at": "Γ", "least_direct_gap_eV": 4.99, "band_gap_with_spin_orbit_eV": 4.65, "least_direct_gap_with_spin_orbit_eV": 4.65}, "measured": ["Measured on CsI (B2 (CsCl-type), Pm-3m): band gap 6.3 eV.", "Measured on CsI (Pm-3m): band gap 6.4 eV.", "Measured on CsI (Pm-3m): band gap 6.4 eV (host lattice of activated phosphor).", "Measured on CsI (Pm-3m): band gap 6.2 eV.", "Measured on CsI (CsCl type, Pm-3m): band gap 6.1 eV (mostly low-temperature values)."], "structure": {"cell": {"a": 7.674}, "sites": [["Cs", "4a", 0, 0, 0], ["I", "4b", 0.5, 0.5, 0.5]], "relaxed_in": "r²SCAN+rVV10", "starting_structure": "a calculated one from the Materials Project"}, "ground_state": {"method": "r²SCAN+rVV10", "program": "dft", "energy_above_hull_meV_per_atom": 41, "band_gap_eV": 4.45, "band_gap_with_spin_orbit_eV": 4.14, "magnetic_order": "none"}, "notes_on_the_results": {"notes": ["The remaining notes are on the crystal's structure and ground state.", "The crystal lies 41 meV per atom above another structure of this formula, a measured one (COD 9008790) in space group Pm-3m."]}, "run_times": {"this_property": ["HSE06 single point, 2 runs (2 atoms): 4 s (3×3×3 k-mesh) and 6 s (4×4×4 k-mesh) on 16 vCPUs (AMD EPYC).", "HSE06+SOC single point (2 atoms, 3×3×3 k-mesh): 9 s on 16 vCPUs (AMD EPYC).", "Together these used 5.1 vCPU-minutes."]}}